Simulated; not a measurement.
{"formula": "Hf6PdTe2", "space_group": "P-62m", "property": "plasma frequency and Fermi velocity", "method": {"name": "r²SCAN", "program": "The DFT code and BoltzTraP2 26.3.1", "known_error": "In our tests on 28 metals, its plasma frequencies missed the measured ones by 13% in the median and were mostly too high, most of all in the magnets Fe and FeSn, at 1.7 and 2.6 times the measured."}, "notes": ["BoltzTraP2 interpolated the bands from 120 irreducible k-points. The sums over the Fermi surface are at 300 K, without spin–orbit coupling. The plasma frequency is Drude's, unscreened. All electrons are taken to have one mean free path λ, which isn't calculated. Correlations that make electrons heavier are left out."], "caution": "Some of these results are doubtful; see the notes after them.", "structure": {"cell": {"a": 7.682, "c": 3.706}, "sites": [["Hf", "3f", 0.4074, 0, 0], ["Hf", "3g", 0.7515, 0, 0.5], ["Pd", "1a", 0, 0, 0], ["Te", "2d", "1/3", "2/3", 0.5]], "relaxed_in": "r²SCAN", "starting_structure": "a calculated one from the Alexandria database"}, "values": {"plasma_frequency_eV": 3.09, "rms_fermi_velocity_1e5_m_per_s": 4.15, "resistivity_times_mean_free_path_1e-16_ohm_m2": 21.9, "lowest_plasma_frequency_eV": 1.21, "highest_plasma_frequency_eV": 5.08, "resistivity_times_mean_free_path_along_best_axis_1e-16_ohm_m2": 8.19, "resistivity_times_mean_free_path_along_worst_axis_1e-16_ohm_m2": 133}, "ground_state": {"method": "r²SCAN", "program": "dft", "energy_above_hull_meV_per_atom": 60, "magnetic_order": "none"}, "notes_on_the_results": {"notes": ["The plasma frequency is 1.21 eV in the ab plane and 5.08 along c, with a root mean square of 3.09. On their own k-mesh, these sums have 0.45 states per eV and atom at the Fermi level.", "The resistivity times λ is 133 × 10⁻¹⁶ Ω m² in the ab plane and 8.19 along c, with a harmonic mean of 21.9.", "Its free electrons move almost only along one direction. Such a metal often opens a gap by a Peierls distortion, which needs a larger cell or less symmetry than the relaxation allows."]}, "run_times": {"this_property": ["r²SCAN single point with band energies (9 atoms, 275 k-points, bands at 49 k-points): 51 s on 4 vCPUs (Intel Xeon).", "r²SCAN single point with band energies, 2 runs (9 atoms, 275 k-points): 9 s (bands at 120 k-points) and 18 s (bands at 320 k-points) on 16 vCPUs (AMD EPYC).", "BoltzTraP2, band interpolation and Boltzmann transport, 2 runs (9 atoms, 9 bands): 3 s (49 irreducible k-points) and 3 s (120 irreducible k-points) on 4 vCPUs (AMD EPYC).", "Together these used 11 vCPU-minutes."]}}